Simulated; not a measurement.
{"formula": "Ga4V2O9", "space_group": "P-3c1", "property": "altermagnetism and spin splitting", "method": {"name": "r²SCAN+U (U = 1 eV on V)", "program": "dft", "known_error": "Its classing of a given order agreed with a second analysis for all 137 antiferromagnets in our tests, so it is as sure as the calculated order and structure."}, "notes": ["The remaining notes are on the crystal's structure and ground state.", "In our tests on oxides, the gap in r²SCAN with a U missed measured ones by 0.5 eV on average, and was about as often too wide as too narrow.", "r²SCAN+U can choose the wrong magnetic order, or give one to a crystal that really has none."], "values": {"is_altermagnet": false, "largest_spin_moment_within_a_sphere_μB": 1.53, "best_other_order_less_best_altermagnet_meV_per_magnetic_atom": -5.0}, "structure": {"cell": {"a": 5.019, "c": 13.554}, "sites": [["Ga", "4d", "1/3", "2/3", 0.0218], ["Ga", "4d", "1/3", "2/3", 0.3132], ["V", "4c", 0, 0, 0.146], ["O", "6f", 0.3072, 0, 0.25], ["O", "12g", 0.0292, 0.3674, 0.9174]], "relaxed_in": "r²SCAN+U (U = 1 eV on V)", "starting_structure": "a calculated one from the Alexandria database"}, "ground_state": {"method": "r²SCAN+U", "program": "dft", "energy_above_hull_meV_per_atom": 41, "magnetic_order": "antiferromagnetic"}, "notes_on_the_results": {"notes": ["In the calculated order, spins are parallel out to 3.96 Å, and opposed in 2/3 of the V–V pairs at 5.02 Å and in 2/3 at 5.76 Å. The real crystal's pattern can be another.", "It isn't an altermagnet, since a translation takes one spin's atoms to the other's, which makes the two spins' bands the same at every k-point. Of the orders that were searched, the best altermagnet lies 5 meV per V higher. That compares the best order of each sort on the structure and k-points of the search's rougher runs, and so leaves out what each gains by relaxing."]}}